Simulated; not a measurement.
{"formula": "Cr3C2", "space_group": "Pnma", "property": "the elastic constants, and the bulk, shear and Young's moduli", "method": {"name": "small strains, starting from the crystal as relaxed in vdW-DF2", "program": "VASP 6.6.1", "run_in": "vdW-DF2", "as_run": ["VASP strained the relaxed crystal, in vdW-DF2."], "in_general": "The cell is strained slightly along each independent direction, its atoms are relaxed, and the elastic constants are read from the stresses, in the ground state's own method and magnetic order. The moduli are Hill's means for a dense polycrystal at 0 K. They say how a perfect crystal gives at first, and nothing of when it yields or breaks. Our DFT code, VASP or ABINIT gives the forces and stresses, and our own scripts fit the constants to them. Outside our DFT code they also relax the atoms, and they correct VASP's stress for its cutoff."}, "notes": ["VASP strained the relaxed crystal, in vdW-DF2."], "caution": "Some of these results are doubtful; see the notes after them.", "structure": {"cell": {"a": 5.6, "b": 2.845, "c": 11.653}, "sites": [["Cr", "4c", 0.0183, 0.25, 0.0958], ["Cr", "4c", 0.1885, 0.25, 0.7264], ["Cr", "4c", 0.3669, 0.25, 0.9305], ["C", "4c", 0.0966, 0.25, 0.2953], ["C", "4c", 0.237, 0.25, 0.5474]], "relaxed_in": "vdW-DF2", "starting_structure": "a measured one from the Crystallography Open Database"}, "values": {"bulk_modulus_in_GPa": 270, "shear_modulus_in_GPa": 136, "Young's_modulus_in_GPa": 349}, "notes_on_the_results": {"notes": ["Elastic constants in GPa (atoms relaxed under strains of about 2%, x along a and y in the plane of a and b): C₁₁ = 386, C₁₂ = 181, C₁₃ = 212, C₂₂ = 482, C₂₃ = 189, C₃₃ = 402, C₄₄ = 188, C₅₅ = 101, C₆₆ = 193.", "A polycrystal, by Hill's mean: bulk modulus 270 GPa, shear modulus 136 GPa, Young's modulus 349 GPa, Poisson's ratio 0.28.", "A strain moves atoms by up to 0.06 Å, so a constant may depend on the strain's size."]}, "run_times": {"this_calculation": ["The learned potential PET-OMat, finite-difference Hessian to precondition DFT's relaxation, 7 runs (20 atoms): 10 to 13 s each on 4 vCPUs (Intel Xeon), summing to 80 s.", "VASP, vdW-DF2 relaxation in a fixed cell for the elastic constants, 7 runs (20 atoms, 1,100 k-points): from 40 min (4 steps) to 2.0 h (8 steps) on 32 vCPUs, summing to 11 h.", "VASP, vdW-DF2 single point for the elastic constants (20 atoms, 1,100 k-points): 14 min on 32 vCPUs (AMD EPYC).", "Together these used 344 vCPU-hours."]}}